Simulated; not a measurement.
{"formula": "LiB2AsO6", "space_group": "R-3", "property": "effective masses", "method": {"name": "r²SCAN without spin–orbit coupling or phonons, as the bare bands' conductivity masses, averaged over each edge's carriers at 300 K", "program": "The DFT code and BoltzTraP2 26.3.1", "known_error": "In our tests against HSE06 with spin–orbit coupling, r²SCAN's mean masses were 8% off for the electrons of 12 semiconductors and 13% off for the holes of nine, which were mostly too light."}, "notes": ["A carrier's mass is the harmonic mean over directions.", "The distance to the next band is the least at one k-point, among the states within 0.1 eV of the edge.", "Coordinates of k are in the reciprocal axes of the conventional cell.", "The remaining notes are on the crystal's structure and ground state.", "The gap in r²SCAN is typically 20 to 30% too narrow, by our tests."], "values": {"electron_mass_mₑ": 1.0, "electron_masses_by_direction_mₑ": {"in the ab plane": 0.82, "along c": 2.1}, "electron_density_of_states_mass_mₑ": 1.1, "effective_density_of_conduction_states_at_300_K_per_cm3": 2.9e+19, "conduction_bottom_at": "zone-boundary point k = (0, 0, 1.5)", "distance_to_the_next_conduction_band_eV": 3.75, "hole_mass_mₑ": 2.8, "hole_masses_by_direction_mₑ": {"in the ab plane": 2.4, "along c": 4.5}, "hole_density_of_states_mass_mₑ": 8.4, "effective_density_of_valence_states_at_300_K_per_cm3": 6.1e+20, "valence_top_at": "near k = (0.06, 0, 0.33)", "distance_to_the_next_valence_band_eV": 0.0}, "structure": {"cell": {"a": 4.548, "c": 14.531}, "sites": [["Li", "3a", 0, 0, 0], ["B", "6c", 0, 0, 0.2376], ["As", "3b", 0, 0, 0.5], ["O", "18f", 0.0152, 0.383, 0.9071]], "relaxed_in": "r²SCAN", "starting_structure": "a calculated one from the Alexandria database"}, "ground_state": {"method": "r²SCAN", "program": "dft", "energy_above_hull_meV_per_atom": 46, "magnetic_order": "none"}, "notes_on_the_results": {"notes": ["The valence band comes within 0.02 eV of its top at Γ too."]}, "run_times": {"this_property": ["r²SCAN single point with band energies, 2 runs (10 atoms, 100 k-points): 5 s (bands at 1 k-point) and 7 s (bands at 114 k-points) on 4 vCPUs (Intel Xeon).", "r²SCAN single point with band energies, 4 runs (10 atoms, 100 k-points): from 4 s (bands at 298 k-points) to 8 s (bands at 320 k-points) on 16 vCPUs (Intel Xeon), summing to 25 s.", "BoltzTraP2, band interpolation and Boltzmann transport (10 atoms, 5 bands, 632 irreducible k-points): 9 s on 4 vCPUs (AMD EPYC).", "Together these used 8.1 vCPU-minutes."]}}